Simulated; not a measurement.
{"material": "amorphous Hf₄₆La₃₉Zr₁₅ oxide", "nominal_atomic_percent": {"Hf": 16.4, "La": 13.9, "O": 64.35, "Zr": 5.35}, "how_its_cells_were_made": "The learned potential PET-MAD-S 1.6 cooled 6 melts of about 100 atoms (starting temperature 4400 to 4500 K) at 96 to 99 K/ps, with its pressure corrected to DFT's, to 45% of their starting temperature, and then to 300 K in a few ps. VASP, in r²SCAN+rVV10 without spin, then relaxed each glass's atoms and volume at 0 K. Springs kept the hot anions from pairing. So fast a quench leaves more disorder than a real glass has, and the composition may really crystallise or unmix.", "cell": "Number 1 of 6. One cell's values scatter about the glass's.", "atoms_in_the_cell": {"Hf": 16, "La": 14, "O": 63, "Zr": 5}, "structure": {"method": "A learned potential's quench, last relaxed in r²SCAN+rVV10 by our DFT code.", "cubic_cell_side_angstrom": 11.222, "positions_angstrom": {"Hf": [[8.57, 6.54, 1.7], [2.45, 3.58, 2.45], [6.83, 7.98, 7.98], [5.51, 10.66, 10.89], [8.04, 10.93, 8.18], [10.37, 8.02, 4.32], [9.16, 9.34, 10.89], [6.99, 8.19, 4.02], [6.02, 5.11, 3.3], [7.4, 2.72, 5.76], [3.67, 8.87, 8.62], [3.88, 3.76, 5.93], [8.25, 5.77, 6.02], [0.62, 5.99, 1.6], [2.55, 0.89, 0.0], [8.23, 1.9, 10.36]], "La": [[1.56, 8.7, 11.14], [9.78, 5.27, 9.82], [5.48, 2.87, 0.78], [10.63, 8.26, 7.81], [3.63, 9.41, 2.81], [5.47, 11.18, 5.54], [7.64, 11.13, 2.34], [11.19, 1.01, 8.95], [2.31, 5.04, 9.74], [9.89, 0.2, 5.35], [9.82, 3.26, 3.09], [0.46, 4.52, 6.03], [3.65, 1.4, 8.2], [5.32, 7.03, 0.03]], "O": [[3.18, 2.86, 4.23], [9.23, 0.15, 9.94], [0.45, 6.43, 10.81], [7.56, 0.96, 4.69], [6.74, 0.64, 9.44], [5.55, 0.46, 1.41], [5.39, 2.27, 6.2], [5.9, 9.84, 3.77], [0.23, 8.96, 5.63], [9.83, 2.89, 9.72], [10.14, 9.93, 1.34], [4.63, 4.8, 10.51], [7.1, 4.4, 7.1], [2.78, 5.52, 5.88], [1.89, 7.53, 1.9], [3.26, 2.22, 1.25], [2.01, 2.07, 9.57], [0.5, 0.83, 0.08], [3.06, 10.41, 9.96], [10.39, 7.22, 2.52], [0.28, 5.18, 8.24], [9.88, 4.97, 1.27], [1.91, 4.61, 0.79], [8.67, 6.67, 7.78], [8.81, 9.16, 4.53], [6.81, 7.31, 5.96], [9.93, 10.52, 7.47], [8.32, 8.99, 8.95], [3.21, 11.19, 4.71], [3.2, 7.34, 9.95], [2.19, 2.78, 6.53], [6.45, 6.42, 9.27], [5.58, 9.01, 9.43], [4.59, 9.1, 0.75], [7.92, 2.03, 1.03], [0.82, 4.73, 3.28], [0.69, 10.89, 4.0], [7.06, 3.49, 3.8], [7.62, 8.28, 2.17], [9.09, 3.99, 5.44], [5.26, 5.08, 5.21], [3.1, 8.41, 4.93], [11.06, 2.32, 5.13], [4.7, 7.57, 7.38], [7.37, 10.12, 0.2], [7.94, 6.21, 3.87], [1.22, 0.37, 6.67], [4.4, 4.41, 2.39], [4.13, 3.93, 7.99], [1.82, 8.71, 7.75], [6.82, 5.52, 1.43], [10.94, 9.22, 9.87], [9.72, 0.99, 2.9], [6.98, 3.43, 9.99], [6.82, 9.87, 6.98], [10.17, 6.55, 5.58], [2.13, 10.63, 1.45], [5.23, 7.14, 3.62], [4.47, 1.27, 10.37], [8.84, 7.3, 11.11], [3.84, 10.39, 7.22], [8.33, 1.46, 7.14], [1.06, 2.05, 2.76]], "Zr": [[1.7, 1.48, 4.79], [5.87, 4.57, 8.85], [4.24, 6.89, 5.55], [0.17, 0.18, 2.04], [2.06, 9.88, 6.03]]}}, "density": {"method": "The volume that VASP's r²SCAN+rVV10 gave after the learned potential's quench.", "known_error": "It was 4% from the measured density (root mean square) in 45 oxide glasses and dense films.", "g_per_cm3": 7.36}, "thermal_conductivity": {"method": "Calculated by the harmonic theory of Allen and Feldman, in r²SCAN+rVV10 without spin, by our plane-wave PAW DFT code. That relaxed the cell's atoms again at its volume, to 0.003 eV/Å, and found its force constants by perturbation theory, at 500 eV and Γ. They were interpolated to 4×4×4 wavevectors, with the long-ranged forces of the Born charges. A mode's diffusivity sums its couplings to the others by the heat flux, and we gave that sum's delta function a Gaussian's standard deviation of 1 meV, which is four spacings of the lower half of the modes. The modes have Bose–Einstein statistics, and the structure is frozen at every temperature. Anharmonicity, the long free paths of sound waves, any electrons' heat and a film's interfaces are left out.", "known_error": "It usually reads low, and it failed its check on films. For about 55 bulk oxide glasses at room temperature, it gave a median 0.8 of the measured value, and 0.65 to 1.1 for eight in ten. About a quarter of those were measured as diffusivities, which we multiplied by our own heat capacities. For 19 oxide and nitride films the median was 0.8 too, but that range was 0.5 to 1.6, and it predicted the changes between one laboratory's films no better than assuming none. In–Zn and In–Ga–Zn oxides read 0.45 to 0.75, and no oxide of Hf or Zr could be checked. Other temperatures are nearly unchecked, and the cold values can be much lower still, as Si₃N₄'s was at 100 K.", "cautions": ["Some of these results are doubtful; see the notes after them."], "at_300_k_w_per_m_k": 0.763, "along_x_y_and_z_at_300_k_w_per_m_k": [0.787, 0.758, 0.745], "by_temperature_w_per_m_k": {"100 K": 0.404, "150 K": 0.542, "200 K": 0.643, "250 K": 0.714, "300 K": 0.763, "400 K": 0.823, "500 K": 0.856, "600 K": 0.875}, "notes_on_the_results": {"cautions": ["In this cell, some interpolated modes away from Γ are imaginary, and are left out."]}}, "dielectric_response": {"method": "Perturbation theory in r²SCAN+rVV10 by our DFT code, on a shifted 2×2×2 mesh, with the ions' part from the harmonic modes at Γ. One soft mode can dominate that part in a cell.", "known_error": "These weren't themselves checked against measurements. In 356 oxide cells both constants were a median 2% above those of a method in VASP, whose static constant erred by about 25% against measured oxides. That one was 1.6 to 1.8 times too high for five of nine films with much La or Zr, and only 0.4 to 0.6 of the four highest measured constants, those of Nb₂O₅, SrTa₂O₆, LaLuO₃ and a bismuth borate.", "electronic_dielectric_constant": 4.25, "static_dielectric_constant": 24.6, "mean_born_charges_e": {"Hf": 4.86, "La": 4.21, "O": -2.56, "Zr": 4.92}}, "run_times": ["r²SCAN+rVV10 relaxation, perturbation theory with a field and Allen–Feldman sums in our DFT code (98 atoms): 748 s on 16 vCPUs (AMD EPYC)."]}